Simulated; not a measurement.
{"formula": "Y6PdP2Se3", "space_group": "C2/m", "property": "Bader charges", "method": {"name": "r²SCAN, with Bader's analysis of the density", "program": "our DFT code", "known_error": "In our tests on over 100 crystals, our DFT code's and VASP's mean charges of an element differed by 0.01 e in the median, and by about 0.3 e at most, in perchlorates, where our DFT code's match a calculation with all the electrons."}, "notes": ["A Bader charge is not an oxidation state: in a salt it's usually smaller, and in an alloy it also counts how the atoms share the space.", "Our own script averages the atoms' charges, and gives any maximum of the density on a bond between two like atoms of a non-metal or metalloid to those atoms.", "Electrons between the atoms, as in an electride, count as an atom's unless the density has a maximum there."], "structure": {"cell": {"a": 17.822, "b": 4.018, "c": 8.191, "beta": 103.8}, "sites": [["Y", "4i", 0.1666, 0, 0.0968], ["Y", "4i", 0.1717, 0, 0.5717], ["Y", "4i", 0.4955, 0, 0.7573], ["Pd", "2a", 0, 0, 0], ["P", "4i", 0.3328, 0, 0.6655], ["Se", "2c", 0, 0, 0.5], ["Se", "4i", 0.3325, 0, 0.1684]], "relaxed_in": "r²SCAN", "starting_structure": "a calculated one from the Alexandria database"}, "values": {"mean_charges_e": {"Y": 1.77, "Pd": -1.99, "P": -2.04, "Se": -1.52}, "mean_basin_volumes_Å3": {"Y": 15.7, "Pd": 32.8, "P": 30.8, "Se": 32.1}}, "ground_state": {"method": "r²SCAN", "program": "our DFT code", "energy_above_hull_meV_per_atom": 46, "magnetic_order": "none"}, "run_times": {"this_property": ["Our DFT code, r²SCAN single point with Bader charges (12 atoms, 288 k-points): 18 s on 16 vCPUs (AMD EPYC)."]}}